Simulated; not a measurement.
{"formula": "Sr3Fe2NbO9", "space_group": "P-3m1", "property": "magnetic ground state among collinear orders", "method": {"name": "r²SCAN+U (U = 2.5 eV on Fe)", "program": "dft", "known_error": "On oxides and halides with a U in our tests, it told rightly whether a magnet has a net moment or is an antiferromagnet in 158 of 184, missed measured ordered moments by 0.3 μB on average, and gave an order to 10 of 11 that really have none. Its competing phases and elements may have used one too. Put on one zero, their energies agreed within 0.13 meV per atom in nine of ten, but about one magnetic run in fifty ended in another state."}, "notes": ["The moments are spins alone, and a site's is that within a sphere whose radius is about 0.4 of its atom's shortest bond.", "A label such as O1 counts that element's sites, in the structure's order.", "The polarisation is averaged over about 0.1 eV."], "caution": "Some of these results are doubtful; see the notes after them.", "values": {"magnetic_order": "ferromagnetic", "kind_of_order_is_decided_in_this_method": false, "net_moment_μB_per_formula_unit": 9.0, "magnetisation_T": 0.57, "site_moments_μB": {"Fe": 3.77, "Nb": 0.03, "O1": 0.09, "O2": 0.07}, "spin_polarisation_at_fermi_level_percent": 100, "whole_band_gap_of_the_insulating_spin_eV": 1.78, "list_of_orders": [{"order": "parallel spins", "energy_meV_per_magnetic_atom": 0}, {"order": "spins opposed in none of the Fe–Fe pairs at 3.89 Å and all at 5.64 Å", "energy_meV_per_magnetic_atom": 8.3}, {"order": "spins opposed in 1/6 of the Fe–Fe pairs at 3.89 Å and 1/3 at 5.64 Å", "energy_meV_per_magnetic_atom": 14.9}, {"order": "spins opposed in 1/3 of the Fe–Fe pairs at 3.89 Å and 2/3 at 5.64 Å", "energy_meV_per_magnetic_atom": 23}, {"order": "spins opposed in all of the Fe–Fe pairs at 3.89 Å and none at 5.64 Å", "energy_meV_per_magnetic_atom": 196}]}, "structure": {"cell": {"a": 5.559, "c": 6.838}, "sites": [["Sr", "1a", 0, 0, 0], ["Sr", "2d", "1/3", "2/3", 0.3216], ["Fe", "2d", "1/3", "2/3", 0.8391], ["Nb", "1b", 0, 0, 0.5], ["O", "3e", 0.5, 0, 0], ["O", "6i", 0.1668, 0.8332, 0.667]], "relaxed_in": "r²SCAN+U (U = 2.5 eV on Fe)", "starting_structure": "a calculated one from the Alexandria database"}, "ground_state": {"method": "r²SCAN+U", "program": "dft", "energy_above_hull_meV_per_atom": 13}, "notes_on_the_results": {"notes": ["By their coarse meshes of k-points, the list's energies can be several meV off.", "The magnetic order is undecided, since the lowest states are too close to rank with confidence. One of them has opposed spins and no net moment, and the values are for another. The pairs that O bridges at over 140° are Fe–O–Fe at 3.89 Å (180°).", "This is the lowest state found from ten collinear starts. The list's distances and energies, per Fe, are from rougher runs with fewer k-points, on the structure relaxed from parallel spins. With the two compared states relaxed and with the full k-points, the best other state lies 1.2 meV per Fe higher. The list leaves out further states, from +37 up.", "The Fe ions lie on a symmetry axis and, by a rough count from the net moment, may have their d level partly filled, and no run started from a Jahn–Teller distortion that alternates from ion to ion. So r²SCAN+U could have missed a gap that needs such a distortion, or an order of the orbitals or charges.", "The electrons with a U may settle in several states, and this is the lowest that a search found in this cell.", "It is a half-metal, with its gap in the minority spin.", "The crystal comes out as a metal with its U, which suits insulators: a U favours moments, and an order of charges or orbitals that would open a gap can be missed."]}}